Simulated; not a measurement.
{"formula": "Li8AuCd3", "space_group": "Cm", "property": "optical response and colour of a metal", "method": {"name": "r²SCAN", "program": "dft", "known_error": "In our tests on 21 metals, its reflectance near 633 nm missed the measured one by 4 percentage points in the median, but by 19 to 28 in copper, TiN and AuAl₂, and in an earlier test by 38 in VN."}, "notes": ["The spectrum is that of independent particles, without local fields or spin–orbit coupling. The free electrons' damping isn't calculated, but taken as 0.1 eV. The transitions between bands are smeared by 0.1 eV, and their lifetimes, which would smooth peaks and dips, are left out.", "A reflectance is a flat surface's at normal incidence, and the colour is that of its mirror reflection in daylight. They and ε are means over polarisations. The film is free-standing and has that mean ε, and the sunlight is AM1.5G. The sphere is far smaller than the wavelength, and a value for a range is a mean over photon energy. The dip is the lowest clear local minimum from 390 to 750 nm, and its place is only rough.", "The lowest plasmon is taken as the first energy at which ε₁ rises through zero with an ε₂ under 2, or under 5 if that zero is sharp. The strongest peak of energy loss can lie far higher. Over 8 eV ε₁ often grazes zero, so the plasmon can be many eV wide, and another zero could have counted. Its energy hasn't been tested against measurement."], "values": {"unscreened_plasma_energy_of_free_electrons_eV": 5.76, "least_unscreened_plasma_energy_over_polarisations_eV": 5.33, "polarisation_of_plasmon_and_onset": "in the direction in which the crystal conducts best", "lowest_plasmon_eV": 8.37, "interband_onset_eV": null, "reflectance_percent": {"450 nm": 58, "550 nm": 69, "633 nm": 85, "650 nm": 86}, "permittivity_at_633_nm": {"ε1": -12, "ε2": 3.9}, "dip_in_reflectance": {"wavelength_nm": 420, "reflectance_percent": 56}, "interband_ε2": {"0.5 eV": 62, "0.75 eV": 37, "1 eV": 30, "1.25 eV": 14, "1.5 eV": 7.7, "2 eV": 3.5, "3 eV": 6.2, "5 eV": 2.5}, "plasmonic_quality_−ε1/ε2_at_633_nm": 3.1, "colour_CIELAB": {"L*": 88, "a*": 5, "b*": 11, "C*": 13}, "sunlight_absorbed_by_an_opaque_piece_percent": 20, "daylight_through_a_10_nm_film_percent": 52, "width_of_hyperbolic_range_eV": 0.0, "absorption_of_a_small_sphere_in_water_um2_per_um3": {"400 to 700 nm": 33, "700 to 1350 nm": 2.0}, "mean_interband_ε2_from_800_to_2500_nm": 27}, "structure": {"cell": {"a": 8.277, "b": 8.486, "c": 6.306, "beta": 109.16}, "sites": [["Li", "2a", 0, 0, 0], ["Li", "2a", 0.1604, 0, 0.6408], ["Li", "2a", 0.4795, 0, 0.0043], ["Li", "2a", 0.6444, 0, 0.6605], ["Li", "4b", 0.0708, 0.2524, 0.3308], ["Li", "4b", 0.2419, 0.2415, 0.0119], ["Au", "2a", 0.3206, 0, 0.3211], ["Cd", "2a", 0.8189, 0, 0.3225], ["Cd", "4b", 0.4061, 0.2493, 0.6683]], "relaxed_in": "r²SCAN", "starting_structure": "a calculated one from the Alexandria database"}, "ground_state": {"method": "r²SCAN", "program": "dft", "energy_above_hull_meV_per_atom": 15, "magnetic_order": "none"}, "notes_on_the_results": {"notes": ["The free electrons' plasma energy is 5.76 eV (6.3 along b, 5.6 perpendicular to the bc plane and 5.3 along c). The plasmon is given for light polarised in the direction in which the crystal conducts best. With the transitions between bands, the lowest plasmon lies at 8.37 eV, where that polarisation's ε₁ rises through zero and ε₂, with the free electrons' part, is 0.62.", "Up to 8 eV, the mean ε₂ of the transitions between bands has a local peak of 6.2 at 3.0 eV. For light polarised in the direction in which the crystal conducts best, the ε₂ of the transitions between bands is already over 1 at 0.3 eV, the lowest energy that is looked at, so no onset is given. A clear window, in which it stays under 1 just above the plasmon, is looked for only where the plasmon lies under 5 eV.", "At 633 nm, depending on the polarisation, the reflectance runs from 80 to 88%, a contrast of 8 points.", "Between 0.5 and 5 eV, a small sphere of it in water absorbs with its most prominent peak at 4.29 eV, where its cross-section for each volume is 171 μm² per μm³ and ε is −3.5 + 2.3i for the polarisation that absorbs most. The sphere's plasmon needs ε₁ near −3.5 and a small ε₂."]}, "run_times": {"this_property": ["r²SCAN single point with independent-particle optics (12 atoms, 288 k-points, 72-point k-mesh for the optics, 115 bands, k·p interpolation between the k-points): 37 s on 16 vCPUs (Intel Xeon)."]}}